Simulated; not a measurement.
{"formula": "CuWO4", "space_group": "P-1", "property": "the elastic constants, and the bulk, shear and Young's moduli, in HSE06+D3", "method": {"name": "small strains in HSE06, starting from the crystal as relaxed in HSE06+D3", "program": "dft", "run_in": "HSE06+D3", "as_run": ["The DFT code strained the relaxed crystal in HSE06+D3. Its stresses aren't corrected for its coarse k-mesh, since we make no such correction for a magnetic insulator."], "by_quantity": ["bulk modulus: HSE06+D3, Hill's mean"], "in_general": "The crystal is relaxed in HSE06, with D3 dispersion if its ground state is in HSE06+D3 or has layers, chains or molecules, and strained slightly along each independent direction, in its magnetic order. Each cell's atoms are relaxed on a coarse k-mesh, and r²SCAN's change of stress on a fine one corrects for that, except in magnetic, correlated or nearly gapless insulators. The moduli are Hill's means at 0 K. The DFT code relaxes the crystal and each strained cell's atoms, and gives the stresses. Our own scripts combine them and fit the constants."}, "notes": ["The DFT code strained the relaxed crystal in HSE06+D3. Its stresses aren't corrected for its coarse k-mesh, since we make no such correction for a magnetic insulator."], "caution": "Some of these results are doubtful; see the notes after them.", "structure": {"cell": {"a": 4.686, "b": 4.843, "c": 5.819, "alpha": 88.15, "beta": 82.7, "gamma": 87.39}, "sites": [["Cu", "2i", 0.0038, 0.2457, 0.3412], ["W", "2i", 0.4803, 0.2544, 0.8269], ["O", "2i", 0.2357, 0.9031, 0.3805], ["O", "2i", 0.2503, 0.427, 0.6481], ["O", "2i", 0.2835, 0.947, 0.9099], ["O", "2i", 0.2853, 0.4299, 0.119]], "relaxed_in": "HSE06+D3", "starting_structure": "a measured one from the Crystallography Open Database"}, "values": {"bulk_modulus_in_HSE06+D3_in_GPa": 130, "shear_modulus_in_HSE06+D3_in_GPa": 63, "Young's_modulus_in_HSE06+D3_in_GPa": 162}, "notes_on_the_results": {"notes": ["Elastic constants in GPa (atoms relaxed under strains of about 1%, x along a and y in the plane of a and b): C₁₁ = 209, C₁₂ = 116, C₁₃ = 114, C₂₂ = 306, C₂₃ = 117, C₃₃ = 209, C₄₄ = 83.7, C₅₅ = 59.4, C₆₆ = 80.4, C₁₄ = −6.7, C₁₅ = −53.4, C₁₆ = −37.6, C₂₄ = −21.3, C₂₅ = −23.9, C₂₆ = −57.8, C₃₄ = −29.1, C₃₅ = −47.0, C₃₆ = −12.5, C₄₅ = 7.8, C₄₆ = 1.8, C₅₆ = −1.3.", "A polycrystal, by Hill's mean: bulk modulus 130 GPa, shear modulus 62.7 GPa, Young's modulus 162 GPa, Poisson's ratio 0.29. The crystal is so anisotropic that the mean is only a rough guide, since Reuss's and Voigt's bounds put the bulk modulus between 103 and 158 GPa."]}, "run_times": {"this_calculation": ["HSE06+D3 relaxation in a fixed cell for the elastic constants, 13 runs (24 atoms, 24 k-points, spin-polarised): from 69 s (4 steps) to 3.1 min (6 steps) on 16 vCPUs, summing to 26 min."]}}